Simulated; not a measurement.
{"formula": "Sc2Fe2B2C", "space_group": "C2/m", "property": "magnetocrystalline anisotropy and orbital moments", "method": {"name": "r²SCAN with spin–orbit coupling, in the projected form, by second variation, summed by tetrahedra", "program": "dft", "known_error": "On 20 ferromagnetic metals in our tests, given their measured structures and orders, it had the measured easy direction for 16 and the anisotropy constant within a factor of two for 10, but another order can reverse its sign. r²SCAN has no unique form for spins that can tilt. On 60 random magnets with small cells, in the DFT code but with smearing, older PAW data and coarser k-meshes, the spin–orbit part in its multicollinear form, which we trust less, differed from the projected form's by a median of 21%, and had the other sign for 6. In the projected form, second variation came within 10% of self-consistent runs for 56 of the 58 of those that had both."}, "notes": ["The anisotropy is for 0 K, and includes the dipolar energy. We haven't tested the orbital moments against measurements.", "The remaining notes are on the crystal's structure and ground state.", "r²SCAN puts the magnetic metals Cr, Fe and Co too low in energy beside many of their compounds, so one that has been made can seem unstable, most of all where that element is among its competing phases."], "caution": "The crystal's structure or ground state is in some doubt; see the notes after the results.", "structure": {"cell": {"a": 9.807, "b": 3.408, "c": 6.045, "beta": 127.53}, "sites": [["Sc", "4i", 0.4358, 0, 0.6856], ["Fe", "4i", 0.2095, 0, 0.1034], ["B", "4i", 0.1708, 0, 0.7309], ["C", "2a", 0, 0, 0]], "relaxed_in": "r²SCAN", "starting_structure": "a calculated one from the Alexandria database"}, "values": {"anisotropy_constant_MJ_per_m3": 0.029, "anisotropy_energy_meV_per_magnetic_atom": 0.0073, "easy_axis": "b", "hard_axis": "[0.46 0 1]", "direction_is_clear_of_the_k_point_error": true, "orbital_moments_μB": {"spins along b": {"Fe": 0.009}, "spins along [1 0 −0.40]": {"Fe": 0.007}}}, "ground_state": {"method": "r²SCAN", "program": "dft", "energy_above_hull_meV_per_atom": 134, "magnetic_order": "antiferromagnetic", "kind_of_order_is_decided_in_this_method": false}, "notes_on_the_results": {"notes": ["In the calculated order, spins are parallel out to 3.41 Å, and opposed in all of the Fe–Fe pairs at 3.49 Å and in none at 4.68 Å. The real crystal's pattern can be another.", "Spin–orbit coupling is added to the collinear state by second variation. In r²SCAN the spin moments within atomic spheres are Fe ±0.37 μB.", "The easiest direction is b. Spins along [1 0 −0.40] cost 0.0073 meV per magnetic atom more, and along [0.46 0 1], the hardest, 0.0263. The barrier between the first two is K = 0.0292 MJ/m³, to within about 0.0031 from the k-points and how they are summed.", "In meV per magnetic atom, the energy along [1 0 −0.40] less that along b is made of +0.0064 from spin–orbit coupling in second variation with smearing, +0.0001 from removing the smearing and +0.0007 from the dipolar fields between the atoms (without a sample's shape). Half the change in each element's spin–orbit energy is Sc −0.0003, Fe +0.0067, B +0.0000, C +0.0001. That splits what two elements cause together equally between them, and would add up to the first part if second order were exact.", "Orbital moments are means over a site's atoms, projected on orthogonalised (Löwdin) atomic orbitals, in second variation, and positive where parallel to the atom's spin.", "The dipolar part is summed over the spin density of the run without spin–orbit coupling. It leaves out each atom's field on itself, taking an atom to be all the points that lie nearest to it.", "In its projected form, r²SCAN sees the spin density only along the direction that is being tested, so a tilt of the spins away from that direction has no exchange field.", "The moments in this calculation differ from the ground state's by up to 0.10 μB, so it may be in another electronic state, with another anisotropy.", "The finest k-mesh has 2,016 points. The directions' energies are summed on it by tetrahedra, which have no smearing but converge more slowly with the k-mesh. The density, the spin and orbital moments and the elements' shares have a Gaussian smearing of 0.1 eV. The PAW data and the cutoff, of 561 eV, are the defaults of the DFT code.", "The remaining notes are on the crystal's structure and ground state.", "The magnetic order is undecided, since the lowest states are too close to rank with confidence. DFT often gives a metal weak moments that the real one lacks, so this one's may not be real."]}, "run_times": {"this_property": ["r²SCAN single point (14 atoms, 252 k-points, spin-polarised): 47 s on 8 vCPUs (Intel Xeon).", "NumPy and SciPy, dipolar sum over the spin density: 7 s on 8 vCPUs (Intel Xeon).", "r²SCAN single point with force-theorem magnetic anisotropy, continued from the converged state (14 atoms, 252 k-points, 2,016-point k-mesh for the non-self-consistent bands, spin-polarised): 7.6 min on 8 vCPUs (Intel Xeon).", "Together these used 68 vCPU-minutes."]}}